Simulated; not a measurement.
{"conductor": "Zr (hcp)", "boundary": "Σ7 (0001) twist boundary", "disorientation_deg": 21.8, "series": ["The resistance of grain boundaries in Zr (hcp): twist on (0001)", "The resistance of the Σ7 (0001) twist boundary in hcp conductors"], "method": "Landauer transmission at zero bias between two semi-infinite perfect crystals, from plane-wave PAW DFT in our DFT code, in r²SCAN, PBEsol and LAK (the meta-GGA of Lebeda, Aschebrock and Kümmel), all on one structure. The junction's potential comes from a slab of 161 atoms, with about 15 Å or more of each crystal, k-points that span 38 Å or more, a Gaussian smearing of 0.1 eV and no search for lower electronic states. Each crystal's potential comes from a bulk run of its own. The plane waves fade out smoothly around 300 eV in r²SCAN, 300 eV in PBEsol and 570 eV in LAK. The conductance per area, G, is averaged over the electrons' energies at 300 K, with the atoms at rest, and is summed over 604 inequivalent k-points in r²SCAN, which the program refined. With G₁ and G₂ the perfect crystals' ballistic conductances, the specific resistance is 1/G − (1/G₁ + 1/G₂)/2, a formula that takes the arriving electrons' directions to be randomised. 1 fΩ m² is 10⁻¹⁵ Ω m². In r²SCAN, PBEsol and LAK we left out the program's second self-consistent run, at 300 K and on refined k-points.", "structure_found_by": "The clean boundary is flat, ordered and at 0 K. 3,236 trials on interatomic potentials, ranked by the learned potential PET-MAD, proposed its forms. r²SCAN relaxed the best in a periodic bicrystal, whose boundaries are about 16 Å apart, and this is the lowest that ended soundly, or the simplest that ties with it. It was then set between two perfect crystals at r²SCAN's lattice, which were held at the offset of that bicrystal's grains, and r²SCAN relaxed the 21 Å between them again, in a slab with about 7 Å or more of each.", "tests": "On 15 ordered grain boundaries in 11 conductors, 25 Å of each crystal in the slab changed the resistance by at most 0.5%. Relaxing a region about 10 Å thicker around each of those boundaries changed its resistance by at most 2%. As a second code, SIESTA with TBtrans repeated 200 of our smaller ordered boundaries in PBEsol, on the same structures and by the same formula. Of those, 95 had a guest, and 183 were drawn at random. It gave no result on 2 more. Our DFT code's whole resistance differed from SIESTA's by a median 1.3%, and by at most 20%.", "lab_check": "This method missed its lab check. As a share of what measured polycrystals show for each boundary crossed, which is itself uncertain by up to twofold, the median resistance of clean coincidence boundaries was about 90% in Al, 20% in Cu and 20% in Ni. Against less certain measurements it was about 50% in Au and 80% in Mo. Aluminium's coherent twin resisted 9 times as much as in its one measurement, in each of two programs. Earlier studies by this method missed too, as real boundaries in bulk metals resisted more than the calculated ones.", "doubts": ["Some of these results are doubtful; see the notes after them."], "results": {"r²SCAN": {"specific_resistance_fOhm_m2": 2.28, "conductance_per_fOhm_m2": 0.2533, "perfect_crystal's_ballistic_conductance_per_fOhm_m2": 0.6, "percent_of_channels_reflected": 57.8, "percent_that_must_reflect_for_want_of_a_channel_at_the_same_wavevector_of_this_cell": 5.0, "program's_estimate_of_the_k_sum's_error_in_the_conductance_percent": 0.7}, "PBEsol": {"specific_resistance_fOhm_m2": 2.38, "conductance_per_fOhm_m2": 0.2544, "perfect_crystal's_ballistic_conductance_per_fOhm_m2": 0.645, "percent_of_channels_reflected": 60.6, "percent_that_must_reflect_for_want_of_a_channel_at_the_same_wavevector_of_this_cell": 5.0, "program's_estimate_of_the_k_sum's_error_in_the_conductance_percent": 1.0}, "LAK": {"specific_resistance_fOhm_m2": 2.33, "conductance_per_fOhm_m2": 0.2426, "perfect_crystal's_ballistic_conductance_per_fOhm_m2": 0.559, "percent_of_channels_reflected": 56.6, "percent_that_must_reflect_for_want_of_a_channel_at_the_same_wavevector_of_this_cell": 5.0, "program's_estimate_of_the_k_sum's_error_in_the_conductance_percent": 0.7}}, "range_across_methods_as_percent_of_their_mean": 4.4, "resistivity_that_one_such_boundary_across_a_line_every_10_nm_would_add_uOhm_cm": {"r²SCAN": 22.8, "PBEsol": 23.8, "LAK": 23.3}, "copper_calculated_likewise": {"boundary": "Σ5 (210)[001] symmetric tilt boundary", "specific_resistance_fOhm_m2": {"r²SCAN": 0.142, "PBEsol": 0.14, "LAK": 0.146}, "this_boundary's_over_that": {"r²SCAN": 16, "PBEsol": 17, "LAK": 16}}, "the_boundary": {"about": "In r²SCAN, for the clean boundary in the periodic bicrystal. A bond joins atoms within 3.9 Å. An atom is disturbed if its neighbours lie, as a root mean square, over a tenth of the shortest bond from their places in either grain.", "lattice_constants_A": [3.245, 3.245, 5.154], "energy_J_m2": 0.341, "excess_volume_A3_per_A2": 0.04, "repeat's_area_A2": 63.8, "the_boundary's_plane_is": "no mirror or glide plane", "disturbed_atoms_per_nm2": 21.9, "net_bonds_missing_per_nm2": 3.1, "shortest_distances_A": {"bicrystal": {"Zr–Zr": 2.85}, "bulk": {"Zr–Zr": 3.19}}}, "its_electrons": {"method": "r²SCAN", "percent_reflected_at_0.15_eV_below_the_Fermi_level_at_it_and_0.15_eV_above": [60, 57, 60]}, "structure": {"repeat_in_the_plane_A": [[7.4354, 4.2928, 0.0], [-7.4354, 4.2928, 0.0]], "lower_crystal": {"fills_the_heights_below_A": 5.176, "vectors_A": [[3.1866, -0.6133, 0.0], [-1.0622, 3.0663, 0.0], [0.0, 0.0, 5.154]], "atoms_A": [["Zr", 0.354, 6.133, 9.042], ["Zr", 1.77, 4.906, 6.465]]}, "atoms_between_A": [["Zr", 1.765, 4.907, 6.479], ["Zr", 0.711, 7.965, 6.479], ["Zr", -0.352, 2.449, 6.468], ["Zr", -1.41, 5.523, 6.479], ["Zr", 4.955, 4.292, 6.468], ["Zr", -3.538, 3.067, 6.468], ["Zr", 2.834, 1.838, 6.479], ["Zr", -1.777, 3.681, 9.034], ["Zr", -0.699, 0.617, 9.034], ["Zr", 1.416, 3.066, 9.037], ["Zr", -2.828, 6.745, 9.037], ["Zr", 3.544, 5.508, 9.034], ["Zr", -4.956, 4.288, 9.038], ["Zr", 0.356, 6.131, 9.067], ["Zr", -0.373, 2.474, 11.611], ["Zr", -3.549, 3.033, 11.611], ["Zr", 4.991, 4.295, 11.612], ["Zr", 2.835, 1.837, 11.634], ["Zr", -1.448, 5.508, 11.653], ["Zr", 1.797, 4.879, 11.653], ["Zr", 0.72, 8.004, 11.653], ["Zr", 0.356, 6.131, 14.085], ["Zr", 1.348, 2.986, 14.166], ["Zr", -4.85, 4.267, 14.167], ["Zr", -2.863, 6.842, 14.169], ["Zr", -1.852, 3.7, 14.195], ["Zr", 3.564, 5.429, 14.195], ["Zr", -0.642, 0.672, 14.197], ["Zr", 2.57, 3.695, 16.826], ["Zr", -6.079, 4.958, 16.828], ["Zr", -2.847, 5.424, 16.828], ["Zr", -0.633, 2.98, 16.856], ["Zr", -3.856, 2.544, 16.858], ["Zr", 5.57, 4.261, 16.858], ["Zr", 0.361, 6.122, 16.935], ["Zr", 2.164, 5.5, 19.371], ["Zr", -0.002, 7.993, 19.371], ["Zr", -1.079, 4.872, 19.371], ["Zr", -2.117, 1.83, 19.393], ["Zr", 1.088, 2.466, 19.415], ["Zr", -4.272, 4.289, 19.416], ["Zr", 4.265, 3.027, 19.416], ["Zr", 0.361, 6.121, 21.949], ["Zr", -3.891, 2.442, 21.98], ["Zr", -6.02, 4.9, 21.983], ["Zr", -0.7, 3.057, 21.98], ["Zr", 5.673, 4.279, 21.98], ["Zr", 2.494, 3.672, 21.983], ["Zr", -2.826, 5.499, 21.984], ["Zr", -1.048, 4.895, 24.556], ["Zr", 4.255, 3.056, 24.566], ["Zr", 2.127, 5.512, 24.556], ["Zr", 0.006, 7.953, 24.556], ["Zr", -2.117, 1.827, 24.556], ["Zr", -4.238, 4.28, 24.566], ["Zr", 1.068, 2.437, 24.566]], "upper_crystal": {"fills_the_heights_above_A": 25.837, "vectors_A": [[3.1866, 0.6133, 0.0], [-2.1244, 2.4531, 0.0], [0.0, 0.0, 5.154]], "atoms_A": [["Zr", 4.611, 1.212, 21.971], ["Zr", 6.381, 0.599, 19.394]]}}, "notes_on_the_results": {"doubts": ["Its disturbed atoms lie in separate layers, or spread over more than 9 Å, so it may include a fault beside the named boundary, and its values are those of the whole."]}, "run_times": ["r²SCAN relaxation between two leads, in our DFT code (105 atoms): 16 s on one H100.", "r²SCAN transmission in our DFT code (161 atoms): 216 s on one H100.", "PBEsol transmission in our DFT code (161 atoms): 219 s on one H100.", "LAK transmission in our DFT code (161 atoms): 422 s on one H100."]}